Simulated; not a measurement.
{"formula": "Cu3Ag", "space_group": "P4/mmm", "property": "dilute substitutional solute", "of": {"solute": "Si"}, "method": {"name": "r²SCAN supercell, relaxed in a fixed cell and corrected for its strain", "program": "dft", "known_error": "In pure non-magnetic metals, plain r²SCAN missed 22 measured heats of solution by 0.13 eV on average and up to 0.5, 32 changes of volume by 0.6 Å³ and up to 3.8, with transition metals' the worst, and 18 bindings with a vacancy by 0.07 eV and up to 0.2, and all three heats at saturation were 0.3 to 0.7 eV too high; no compound was checked."}, "notes": ["One atom of Si took the place of one of Cu or Ag in a supercell of 64 atoms that repeats every 10.4 Å, and the atoms were relaxed in the fixed cell. Each of three unlike sites was calculated.", "An element's sites are numbered in the order in which the structure lists them."], "caution": "The crystal's structure or ground state is in some doubt; see the notes after the results.", "values": {"replaces": "Cu", "site": ["Cu", "1a", 0, 0, 0], "heat_of_solution_from_its_element_eV": -0.36, "chemical_potential_of_the_replaced_atom_for_that_heat_from_its_element_eV": 0.0, "heat_of_solution_at_saturation_eV": 0.05, "change_of_volume_Å3_per_solute_atom": 0.7}, "structure": {"cell": {"a": 2.718, "c": 7.01}, "sites": [["Cu", "1a", 0, 0, 0], ["Cu", "2h", 0.5, 0.5, 0.2245], ["Ag", "1b", 0, 0, 0.5]], "relaxed_in": "r²SCAN", "starting_structure": "a calculated one from the Open Quantum Materials Database"}, "ground_state": {"method": "r²SCAN", "program": "dft", "energy_above_hull_meV_per_atom": 80, "magnetic_order": "none"}, "notes_on_the_results": {"notes": ["Its heat of solution on Cu1 is −0.36 eV, counted from Si (space group Fd-3m), so dissolving it gives off heat. By these energies the host lies above a mixture of other phases, and so can't grow in equilibrium. The conditions that those would set stand in for its growth, with a chemical potential, counted from the element at 0 K, of 0.00 eV for Cu. The heat would be 0.01 eV on Ag and 0.01 eV on Cu2. At saturation the heat on Cu1 is 0.05 eV, with chemical potentials, counted from the elements at 0 K, of −0.40 eV for Si and 0.00 eV for Cu, in equilibrium with elemental Cu and solid Cu₄Si from our own calculations. That heat depends on how stable solid Cu₄Si really is, for which only a predicted structure was used. The higher the heat at saturation, the less dissolves. The host lies 80 meV per atom above its competing phases of other formulas, and is taken as level with them for the chemical potentials, which is a convention: setting them by the host and some of those phases could move a heat by many times that much.", "With the Si on Cu1, relaxing moves the nearest atoms: 12 Cu by between 0.04 Å inwards and 0.07 Å outwards. The Si stays on the site, and as nearest neighbours has 12 Cu at 2.45 to 2.79 Å. By the cell's stress and the host's bulk modulus, each atom of Si would swell the crystal by 0.7 Å³, or 6% of a mean atom's volume. This state has no moments, and no run started with one on the solute.", "On Ag the Si would change the volume by −4.5 Å³, and has 8 Cu at 2.67 Å and 4 Ag at 2.68 Å. On Cu2 it would change the volume by +1.3 Å³, and has 8 Cu at 2.44 to 2.71 Å and 4 Ag at 2.79 Å.", "No site between the atoms was calculated. Each cell was relaxed again after the Si had been pushed 0.3 Å off its place, so that no symmetry could hold it. That gained no more than 0.02 eV. A lower form may still have been missed. Zero-point motion and the entropy of vibrations are left out.", "The remaining notes are on the crystal's structure and ground state.", "Another structure of this formula, one from OQMD in space group P4/nmm, lies 22 meV per atom below the crystal."]}, "run_times": {"this_property": ["Choice of a supercell: 3 s on 16 vCPUs (AMD EPYC).", "r²SCAN single point, 3 runs (4 atoms, 3,072 k-points): 13 to 14 s each on 4 vCPUs (Intel Xeon), summing to 41 s.", "r²SCAN single point, 6 runs (64 atoms): from 40 s to 2.3 min (both of those: 3×3×3 k-mesh, spin-polarised) on 16 vCPUs, summing to 7.2 min.", "r²SCAN relaxation in a fixed cell, 9 runs (64 atoms, 3×3×3 k-mesh): from 18 s to 3.0 min (both of those: 4 steps) on 16 vCPUs, summing to 10 min.", "Together these used 4.7 vCPU-hours.", "Its runs, timed or not, include those on the perfect crystal, but not any shared ones behind its elements' energies and its competing phases."]}}